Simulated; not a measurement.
{"material": "amorphous Ta₈₀Hf₂₀ oxide", "nominal_atomic_percent": {"Hf": 5.88, "O": 70.59, "Ta": 23.53}, "how_its_cells_were_made": "The learned potential PET-MAD-S 1.6 cooled 6 melts of about 102 atoms (starting temperature 4200 to 4500 K) at 92 to 98 K/ps, with its pressure corrected to DFT's, to 45% of their starting temperature, and then to 300 K in a few ps. VASP, in r²SCAN+rVV10 without spin, then relaxed each glass's atoms and volume at 0 K. Springs kept the hot anions from pairing. So fast a quench leaves more disorder than a real glass has, and the composition may really crystallise or unmix.", "cell": "Number 5 of 6. One cell's values scatter about the glass's.", "atoms_in_the_cell": {"Hf": 6, "O": 72, "Ta": 24}, "structure": {"method": "A learned potential's quench, last relaxed in r²SCAN+rVV10 by our DFT code.", "cubic_cell_side_angstrom": 11.187, "positions_angstrom": {"Hf": [[3.35, 8.61, 10.2], [4.86, 0.36, 6.63], [7.53, 4.33, 10.97], [8.85, 10.93, 2.65], [4.08, 5.69, 5.23], [6.44, 3.22, 5.51]], "O": [[0.52, 7.5, 7.83], [9.81, 0.47, 4.45], [8.08, 4.18, 6.39], [3.84, 3.32, 2.08], [0.42, 2.02, 0.34], [2.7, 6.38, 3.76], [4.9, 1.34, 8.45], [0.52, 6.15, 2.37], [0.48, 2.23, 5.54], [10.15, 2.58, 9.62], [5.17, 1.38, 0.17], [9.5, 11.13, 0.42], [10.35, 7.21, 0.24], [4.81, 1.09, 2.9], [4.65, 2.04, 5.28], [1.26, 4.63, 8.76], [5.01, 9.81, 7.71], [2.65, 5.54, 0.89], [2.86, 0.24, 6.64], [1.78, 7.16, 10.19], [2.7, 3.1, 10.6], [9.2, 3.7, 0.96], [6.85, 1.1, 6.38], [6.74, 3.92, 1.81], [0.62, 9.48, 0.52], [7.96, 8.79, 0.17], [2.45, 5.83, 6.47], [8.84, 5.13, 9.67], [9.76, 3.12, 4.21], [8.34, 5.15, 3.41], [4.99, 9.31, 2.64], [6.77, 6.0, 8.38], [9.99, 9.19, 9.54], [7.44, 6.14, 0.8], [2.22, 9.03, 3.36], [9.16, 7.16, 7.36], [6.6, 8.28, 6.13], [4.9, 6.39, 2.1], [0.07, 4.99, 5.1], [9.39, 1.76, 6.7], [3.34, 7.85, 8.26], [7.77, 2.19, 10.87], [3.64, 5.37, 9.1], [7.33, 2.32, 3.96], [5.0, 3.92, 6.87], [7.07, 11.11, 9.62], [5.12, 10.36, 5.06], [0.27, 4.64, 11.08], [7.11, 7.66, 3.27], [4.97, 9.89, 11.07], [7.01, 11.0, 1.77], [0.35, 10.15, 7.37], [5.73, 4.75, 4.38], [7.73, 10.32, 4.35], [2.5, 10.27, 9.47], [0.76, 3.36, 2.86], [7.24, 8.58, 8.59], [5.27, 7.87, 9.81], [9.0, 9.99, 6.88], [2.96, 8.3, 1.04], [9.63, 9.18, 2.25], [0.27, 0.07, 2.64], [6.61, 3.38, 9.02], [2.88, 4.03, 4.47], [4.94, 6.38, 6.93], [5.41, 4.57, 10.71], [2.09, 1.29, 3.79], [4.66, 7.6, 4.53], [10.3, 4.55, 7.51], [3.07, 11.06, 1.37], [1.26, 1.68, 8.62], [9.54, 1.71, 2.27]], "Ta": [[0.11, 1.74, 3.69], [0.82, 3.12, 9.85], [6.66, 9.32, 10.19], [10.24, 8.73, 7.82], [1.23, 5.01, 3.72], [5.28, 4.82, 8.46], [8.51, 0.26, 5.88], [3.69, 7.78, 2.75], [8.36, 3.4, 2.75], [9.73, 1.85, 0.17], [8.64, 5.45, 7.87], [6.2, 8.96, 4.46], [5.14, 11.07, 1.54], [1.64, 10.13, 1.97], [0.81, 6.25, 0.46], [1.74, 11.17, 8.05], [6.77, 5.98, 2.5], [5.52, 8.02, 7.77], [10.21, 3.38, 6.05], [9.91, 9.03, 0.38], [2.03, 6.32, 8.18], [3.59, 2.32, 3.73], [6.17, 1.56, 9.8], [3.77, 4.17, 0.44]]}}, "density": {"method": "The volume that VASP's r²SCAN+rVV10 gave after the learned potential's quench.", "known_error": "It was 4% from the measured density (root mean square) in 45 oxide glasses and dense films.", "g_per_cm3": 7.79}, "thermal_conductivity": {"method": "Calculated by the harmonic theory of Allen and Feldman, in r²SCAN+rVV10 without spin, by our plane-wave PAW DFT code. That relaxed the cell's atoms again at its volume, to 0.003 eV/Å, and found its force constants by perturbation theory, at 500 eV and Γ. They were interpolated to 4×4×4 wavevectors, with the long-ranged forces of the Born charges. A mode's diffusivity sums its couplings to the others by the heat flux, and we gave that sum's delta function a Gaussian's standard deviation of 1.1 meV, which is four spacings of the lower half of the modes. The modes have Bose–Einstein statistics, and the structure is frozen at every temperature. Anharmonicity, the long free paths of sound waves, any electrons' heat and a film's interfaces are left out.", "known_error": "It usually reads low, and it failed its check on films. For about 55 bulk oxide glasses at room temperature, it gave a median 0.8 of the measured value, and 0.65 to 1.1 for eight in ten. About a quarter of those were measured as diffusivities, which we multiplied by our own heat capacities. For 19 oxide and nitride films the median was 0.8 too, but that range was 0.5 to 1.6, and it predicted the changes between one laboratory's films no better than assuming none. In–Zn and In–Ga–Zn oxides read 0.45 to 0.75, and no oxide of Hf or Zr could be checked. Other temperatures are nearly unchecked, and the cold values can be much lower still, as Si₃N₄'s was at 100 K.", "at_300_k_w_per_m_k": 0.647, "along_x_y_and_z_at_300_k_w_per_m_k": [0.643, 0.711, 0.585], "by_temperature_w_per_m_k": {"100 K": 0.339, "150 K": 0.454, "200 K": 0.538, "250 K": 0.6, "300 K": 0.647, "400 K": 0.707, "500 K": 0.742, "600 K": 0.764}}, "dielectric_response": {"method": "Perturbation theory in r²SCAN+rVV10 by our DFT code, on a shifted 2×2×2 mesh, with the ions' part from the harmonic modes at Γ. One soft mode can dominate that part in a cell.", "known_error": "These weren't themselves checked against measurements. In 356 oxide cells both constants were a median 2% above those of a method in VASP, whose static constant erred by about 25% against measured oxides. That one was 1.6 to 1.8 times too high for five of nine films with much La or Zr, and only 0.4 to 0.6 of the four highest measured constants, those of Nb₂O₅, SrTa₂O₆, LaLuO₃ and a bismuth borate.", "electronic_dielectric_constant": 4.24, "static_dielectric_constant": 18.7, "mean_born_charges_e": {"Hf": 5.31, "O": -2.45, "Ta": 6.04}}, "run_times": ["r²SCAN+rVV10 relaxation, perturbation theory with a field and Allen–Feldman sums in our DFT code (102 atoms): 674 s on 16 vCPUs (AMD EPYC)."]}